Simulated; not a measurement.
{"series": "H on P's site in BP, at each charge, as a scatterer of heat", "what_changes": "the charge", "about": "These values are gathered from the members' own records, and the series may have further members that aren't given here. A pair of members is compared in the methods that have both. The methods disagree on it if two put it in opposite orders, each by more than any stated margin, and it's otherwise too close to tell if one is within that margin. Signs are counted likewise. A percentage is null where the mean size is within the margin. Agreement between methods doesn't show that they're right.", "quantities": [{"quantity": "the thermal resistivity that 1e20 defects per cm³ add at 300 K, in m K/kW", "methods_and_checks": ["Each value is from VASP's force constants in that method, our T-matrix for one defect, and phono3py's Boltzmann equation, with our own sum over the three lowest branches. HSE06 and PBEsol take part of their force constants from r²SCAN, so the three aren't independent. Scattering by free carriers is left out, and for dopants that give them the measured added resistivity is typically four times r²SCAN's. For other impurities r²SCAN's is typically off by a factor of 1.6, either way. Both missed our pass mark of 1.5. Defects nearly always lower the conductivity, so the tally of signs says little here."], "members": [{"member": "a charge of +2", "note": "In r²SCAN the guest has moved 0.7 Å off the site of the P that it replaces, so it isn't a plain substitution.", "r²SCAN": 5.42, "HSE06": 5.34, "PBEsol": 6.1}, {"member": "a charge of 0", "note": "In r²SCAN the guest has moved 0.9 Å off the site of the P that it replaces, so it isn't a plain substitution.", "r²SCAN": 4.63, "HSE06": 4.67, "PBEsol": 4.92}, {"member": "a charge of −1", "note": "In r²SCAN the guest has moved 0.8 Å off the site of the P that it replaces, so it isn't a plain substitution.", "r²SCAN": 4.31, "HSE06": 4.38, "PBEsol": 6.35}], "agreement": {"all methods": {"on_each_member's_sign": {"agree": 3, "disagree": 0}, "on_each_pair's_order": {"agree": 1, "disagree": 2}}, "HSE06 against r²SCAN": {"on_each_member's_sign": {"agree": 3, "disagree": 0}, "on_each_pair's_order": {"agree": 3, "disagree": 0}, "mean_difference": 0.01, "mean_absolute_difference_as_percent_of_the_mean_size": 1.3, "mean_absolute_difference_in_changes_between_members_as_percent_of_their_mean_size": 13.5}, "PBEsol against r²SCAN": {"on_each_member's_sign": {"agree": 3, "disagree": 0}, "on_each_pair's_order": {"agree": 1, "disagree": 2}, "mean_difference": 1.0, "mean_absolute_difference_as_percent_of_the_mean_size": 21.0, "mean_absolute_difference_in_changes_between_members_as_percent_of_their_mean_size": 157.7}}}, {"quantity": "the fall in the conductivity, as a mean over directions, at 300 K with 1e20 defects per cm³, in per cent", "methods_and_checks": ["Each value is from VASP's force constants in that method, our T-matrix for one defect, and phono3py's Boltzmann equation, with our own sum over the three lowest branches. HSE06 and PBEsol take part of their force constants from r²SCAN, so the three aren't independent. Scattering by free carriers is left out, and for dopants that give them the measured added resistivity is typically four times r²SCAN's. For other impurities r²SCAN's is typically off by a factor of 1.6, either way. Both missed our pass mark of 1.5. Defects nearly always lower the conductivity, so the tally of signs says little here."], "members": [{"member": "a charge of +2", "note": "In r²SCAN the guest has moved 0.7 Å off the site of the P that it replaces, so it isn't a plain substitution.", "r²SCAN": 71.0, "HSE06": 73.3, "PBEsol": 74.3}, {"member": "a charge of 0", "note": "In r²SCAN the guest has moved 0.9 Å off the site of the P that it replaces, so it isn't a plain substitution.", "r²SCAN": 67.7, "HSE06": 70.6, "PBEsol": 70.0}, {"member": "a charge of −1", "note": "In r²SCAN the guest has moved 0.8 Å off the site of the P that it replaces, so it isn't a plain substitution.", "r²SCAN": 66.0, "HSE06": 69.2, "PBEsol": 75.1}], "agreement": {"margin": 1.0, "all methods": {"on_each_member's_sign": {"agree": 3, "disagree": 0}, "on_each_pair's_order": {"agree": 1, "disagree": 1, "too_close_to_tell": 1}}, "HSE06 against r²SCAN": {"on_each_member's_sign": {"agree": 3, "disagree": 0}, "on_each_pair's_order": {"agree": 3, "disagree": 0}, "mean_difference": 2.8, "mean_absolute_difference_as_percent_of_the_mean_size": 4.1, "mean_absolute_difference_in_changes_between_members_as_percent_of_their_mean_size": 18.0}, "PBEsol against r²SCAN": {"on_each_member's_sign": {"agree": 3, "disagree": 0}, "on_each_pair's_order": {"agree": 1, "disagree": 1, "too_close_to_tell": 1}, "mean_difference": 4.9, "mean_absolute_difference_as_percent_of_the_mean_size": 7.2, "mean_absolute_difference_in_changes_between_members_as_percent_of_their_mean_size": 136.0}}}, {"quantity": "the guest's mean stiffness against being moved alone, as a change in per cent from that of the atom that it replaces", "methods_and_checks": ["Each value is from VASP's force constants in that method, our T-matrix for one defect, and phono3py's Boltzmann equation, with our own sum over the three lowest branches. HSE06 and PBEsol take part of their force constants from r²SCAN, so the three aren't independent. Scattering by free carriers is left out, and for dopants that give them the measured added resistivity is typically four times r²SCAN's. For other impurities r²SCAN's is typically off by a factor of 1.6, either way. Both missed our pass mark of 1.5."], "members": [{"member": "a charge of +2", "note": "In r²SCAN the guest has moved 0.7 Å off the site of the P that it replaces, so it isn't a plain substitution.", "r²SCAN": -71.0, "HSE06": -72.0, "PBEsol": -74.0}, {"member": "a charge of 0", "note": "In r²SCAN the guest has moved 0.9 Å off the site of the P that it replaces, so it isn't a plain substitution.", "r²SCAN": -56.0, "HSE06": -58.0, "PBEsol": -59.0}, {"member": "a charge of −1", "note": "In r²SCAN the guest has moved 0.8 Å off the site of the P that it replaces, so it isn't a plain substitution.", "r²SCAN": -61.0, "HSE06": -62.0, "PBEsol": -58.0}], "agreement": {"margin": 2.0, "all methods": {"on_each_member's_sign": {"agree": 3, "disagree": 0}, "on_each_pair's_order": {"agree": 2, "disagree": 0, "too_close_to_tell": 1}}, "HSE06 against r²SCAN": {"on_each_member's_sign": {"agree": 3, "disagree": 0}, "on_each_pair's_order": {"agree": 3, "disagree": 0}, "mean_difference": -1.33, "mean_absolute_difference_as_percent_of_the_mean_size": 2.1, "mean_absolute_difference_in_changes_between_members_as_percent_of_their_mean_size": 6.7}, "PBEsol against r²SCAN": {"on_each_member's_sign": {"agree": 3, "disagree": 0}, "on_each_pair's_order": {"agree": 2, "disagree": 0, "too_close_to_tell": 1}, "mean_difference": -1.0, "mean_absolute_difference_as_percent_of_the_mean_size": 4.8, "mean_absolute_difference_in_changes_between_members_as_percent_of_their_mean_size": 40.0}}}]}